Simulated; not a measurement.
{"formula": "ZrO2", "space_group": "P4_2/nmc", "property": "relaxed structure and ground state", "method": {"name": "HSEsol", "program": "dft", "in_general": "The crystal is relaxed with density functional theory in a plane-wave PAW code, using HSEsol, a hybrid of PBEsol with a quarter of exact exchange at short range, with spin. DFT starts from a learned potential's guess (PET-MAD or PET-OMat) where that lies near the starting structure, and from the starting structure too where the guess goes far. A few collinear magnetic orders are tried wherever a moment survives, and the relaxation keeps the starting symmetry unless such an order lowers it. All this is at 0 K, for perfectly ordered crystals, without zero-point energy, spin–orbit coupling, a Hubbard U or long-range dispersion forces. Here r²SCAN relaxes each crystal first and searches its magnetic orders. HSEsol then relaxes it again on a coarser k-mesh, and its energy is corrected to the usual mesh by the change that r²SCAN shows between the two. In HSE06, where we tested it, that leaves an error of about 2 meV per atom in an insulator, and up to 20 in a metal. Where both functionals give a crystal no moments and a gap of over 0.15 eV, and r²SCAN shows that the coarser mesh displaces its structure, that is corrected in the same way.", "caveats": ["HSEsol keeps HSE06's screening length, which HSE06's authors chose partly by its agreement with 13 solids' measured band gaps, and this crystal may have been among them."]}, "values": {"volume_Å3_per_atom": 10.87, "density_g_per_cm3": 6.27, "formation_energy_eV_per_atom": -3.673, "band_gap_eV": 5.68, "least_direct_gap_eV": 5.8, "magnetic_order": "none"}, "structure": {"origin_choice": 2, "cell": {"a": 3.565, "c": 5.133}, "sites": [["Zr", "2a", 0.75, 0.25, 0.75], ["O", "4d", 0.25, 0.25, 0.0452]], "relaxed_in": "HSEsol", "starting_structure": "a calculated one from the Materials Project", "before_relaxation": {"space_group": "P4_2/nmc", "origin_choice": 2, "cell": {"a": 3.6, "c": 5.225}, "sites": [["Zr", "2a", 0.75, 0.25, 0.75], ["O", "4d", 0.25, 0.25, 0.0518]]}}, "measured": ["Measured at an unlisted temperature, in space group Fm-3m: a = 5.090 Å (Katz, Journal of the American Ceramic Society 54, 531, 1971; COD 1521753). The relaxed volume is 1.1% smaller. The relaxed crystal is less symmetric than the measured one: its cell's shape differs by strains of up to 1.2%, and its atoms are displaced by up to 0.23 Å. The measured crystal has half as many atoms in its primitive cell."], "notes_on_the_results": {"notes": ["Relaxed ZrO₂: space group P4_2/nmc, 6 atoms in the primitive cell, 10.87 Å³ per atom, 6.27 g/cm³", "Neighbours: Zr has 8 O (4 at 2.07 and 4 at 2.34 Å) [distorted ZrO₈ cube]. O has 4 Zr (2 at 2.07 and 2 at 2.34 Å, the nearest two 119° apart). The shortest Zr–Zr distance is 3.56 Å.", "Formation energy: −3.673 eV per atom, from ω-Zr (space group P6/mmm; HSEsol puts this form 12 meV per atom lower than hcp Zr) and O₂ molecules.", "Magnetism: no moments.", "r²SCAN had relaxed the crystal to 11.30 Å³ per atom.", "Band gap (HSEsol): 5.68 eV, indirect, from A to Γ. The least direct gap is 5.80 eV, at Γ. On this structure r²SCAN's gap is 4.64 eV, from a point near k = (0.25, 0.17, 0) to Γ, and its least direct gap is 4.77 eV. Here k is in the reciprocal axes of the conventional cell."]}, "run_times": {"this_calculation": ["r²SCAN single point, 4 runs (6 atoms): from 1 s (75 k-points) to 6 s (150 k-points, spin-polarised) on 4 vCPUs, summing to 12 s.", "r²SCAN relaxation (6 atoms, 150 k-points, 6 steps): 12 s on 4 vCPUs (Intel Xeon).", "HSEsol relaxation (6 atoms, 75 k-points, 6 steps): 91 s on 16 vCPUs (AMD EPYC).", "r²SCAN single point with band energies, 3 runs (6 atoms, 150 k-points): from 2 s (bands at 26 k-points) to 3 s (bands at 90 k-points) on 4 vCPUs, summing to 7 s.", "HSEsol single point with band energies (6 atoms, 72 k-points, bands at 3 k-points): 11 s on 16 vCPUs (AMD EPYC).", "Together these used 29 vCPU-minutes."]}}